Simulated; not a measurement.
{"formula": "Cs2ZrMo3O12", "space_group": "C2/c", "property": "relaxed structure and formation energy", "method": {"name": "r²SCAN", "program": "dft", "known_error": "On oxides and halides in our tests, it missed measured formation enthalpies by 0.07 eV per atom and volumes by 1% on average. Its competing phases and elements may have used any of our builds. Put on one zero, their energies agreed within 0.13 meV per atom in nine of ten, but about one magnetic run in fifty ended in another state."}, "notes": ["A learned potential took the relaxation's first steps, and DFT finished it. No distortion of lower symmetry was looked for, except any that an order of spins or orbitals brings, so the crystal may be unstable against one.", "The hull is built from a list of measured and predicted phases of these elements, in the same method. Most of those were relaxed by a learned potential and then loosely by DFT, which in a few left the potential's cell as it was.", "In our tests the cohesive energies of 22 transition metals missed by 0.4 eV per atom on average, and a compound carries its elements' errors in proportion.", "A label such as Mo1 counts that element's sites, in the structure's order.", "The formation energy is relative to bcc Cs, ω-Zr (lower in r²SCAN than its usual form), bcc Mo and O₂ molecules.", "In a wide-gap oxide of Ti, V, Nb, Ta, Mo or W, the gap in r²SCAN is typically 0 to 15% below the measured edge of absorption, by our tests."], "values": {"formation_energy_eV_per_atom": -2.479, "energy_above_hull_meV_per_atom": 0, "cohesive_energy_eV_per_atom": 5.7, "band_gap_eV": 4.08, "gap_is_direct": false, "least_direct_gap_eV": 4.12, "density_g_per_cm3": 3.92, "volume_Å3_per_atom": 19.71, "magnetic_order": "none", "dimensions_of_bonding": 3, "is_polar": false, "nearest_neighbours_Å": {"Mo–O": 1.72, "Zr–O": 2.07, "Cs–O": 3.15}, "neighbours": {"Cs": "10 O at 3.15 to 3.47 Å [2 more O at 4.14 to 4.23 Å]", "Zr": "6 O (2 at 2.07, 2 at 2.09 and 2 at 2.10 Å) [ZrO₆ octahedron]", "Mo1 and Mo2": "4 O at 1.72 to 1.82 Å [MoO₄ tetrahedron, angles 105 to 114°]", "O1, O3 and O4": "1 Mo at 1.82 Å, 1 Zr at 2.07 to 2.10 Å (Mo–O–Zr 139 to 157°) and 1 Cs at 3.33 to 3.47 Å", "O2 and O5": "1 Mo at 1.72 Å and 2 Cs at 3.20 to 3.27 Å", "O6": "1 Mo at 1.73 Å and 3 Cs (1 at 3.15, 1 at 3.31 and 1 at 3.32 Å)"}, "shortest_distances_of_other_pairs_Å": {"Zr–Mo": 3.66, "Cs–Mo": 3.91}, "lowest_mixture_of_other_formulas": [{"formula": "Cs2Mo3O10", "space_group": "C2/c", "share_of_atoms": 0.833, "formation_energy_eV_per_atom": -2.223, "structure_is_from": "the Materials Project"}, {"formula": "ZrO2", "space_group": "P2_1/c", "share_of_atoms": 0.167, "formation_energy_eV_per_atom": -3.742, "structure_is_from": "the Materials Project"}], "energy_above_that_mixture_meV_per_atom": -3}, "structure": {"cell": {"a": 19.447, "b": 6.986, "c": 10.843, "beta": 105.52}, "sites": [["Cs", "8f", 0.1663, 0.4656, 0.0644], ["Zr", "4a", 0, 0, 0], ["Mo", "4e", 0, 0.6111, 0.25], ["Mo", "8f", 0.1311, 0.0966, 0.3207], ["O", "8f", 0.011, 0.2427, 0.8924], ["O", "8f", 0.074, 0.4672, 0.2684], ["O", "8f", 0.077, 0.1404, 0.4316], ["O", "8f", 0.0814, 0.0972, 0.1525], ["O", "8f", 0.1665, 0.1296, 0.8548], ["O", "8f", 0.2036, 0.2484, 0.3471]], "relaxed_in": "r²SCAN", "before_relaxation": {"source": "a calculated one from the Materials Cloud three-dimensional crystals database, as copied in the data set Massive Atomic Diversity", "space_group": "C2/c", "cell": {"a": 19.252, "b": 6.915, "c": 10.833, "beta": 105.74}, "sites": [["Cs", "8f", 0.1674, 0.4614, 0.0633], ["Zr", "4a", 0, 0, 0], ["Mo", "4e", 0, 0.6094, 0.25], ["Mo", "8f", 0.1318, 0.101, 0.3219], ["O", "8f", 0.0122, 0.2434, 0.893], ["O", "8f", 0.075, 0.4634, 0.2673], ["O", "8f", 0.0772, 0.1446, 0.4332], ["O", "8f", 0.0822, 0.0957, 0.1526], ["O", "8f", 0.1682, 0.1272, 0.8588], ["O", "8f", 0.2056, 0.2537, 0.3482]]}}, "notes_on_the_results": {"notes": ["Through its 6 O, Zr shares corners with 6 Mo. Through its 4 O, each Mo shares corners with 2 Zr. That count leaves out Cs.", "Another structure of this formula, one built by analogy with a form of Cs₂ZrW₃O₁₂, in space group C2, lies 2 meV per atom above the crystal, which counts as a tie, and its volume is about 17% smaller.", "The relaxed crystal is itself among the listed phases, one built by analogy with a form of Cs₂HfMo₃O₁₂.", "No moments survive from a start with parallel spins.", "The band gap is indirect, from the zone-boundary point k = (0.5, 0.5, −0.5) to the zone-boundary point k = (1, 0, 0). The least direct gap lies at the zone-boundary point k = (1, 0, 0). Here k is in the reciprocal axes of the conventional cell."]}, "run_times": {"relaxation_and_ground_state": ["The learned potential PET-MAD, first guess at the structure, which DFT may not use (36 atoms): 12 s on 4 vCPUs (Intel Xeon).", "r²SCAN single point, 2 runs (36 atoms): 16 s (72 k-points) and 17 s (16 k-points, spin-polarised) on 16 vCPUs (AMD EPYC).", "r²SCAN relaxation (36 atoms, 16 k-points, 6 steps): 15 s on 16 vCPUs (AMD EPYC).", "r²SCAN single point with band energies, 2 runs (36 atoms, 16 k-points): 18 s (bands at 35 k-points) and 24 s (bands at 52 k-points) on 16 vCPUs (AMD EPYC).", "Together these used 25 vCPU-minutes."]}}